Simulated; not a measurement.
{"formula": "La2Ag3Sn2", "space_group": "C2/m", "property": "Bader charges", "method": {"name": "r²SCAN, with Bader's analysis of the density", "program": "our DFT code", "known_error": "In our tests on over 100 crystals, our DFT code's and VASP's mean charges of an element differed by 0.01 e in the median, and by about 0.3 e at most, in perchlorates, where our DFT code's match a calculation with all the electrons."}, "notes": ["Sites are numbered by element in the order of the structure's list, and are given only where an element's atoms differ by 0.05 e or more.", "A Bader charge is not an oxidation state: in a salt it's usually smaller, and in an alloy it also counts how the atoms share the space.", "Our own script averages the atoms' charges, and gives any maximum of the density on a bond between two like atoms of a non-metal or metalloid to those atoms.", "Electrons between the atoms, as in an electride, count as an atom's unless the density has a maximum there.", "The values leave out spin–orbit coupling."], "values": {"mean_charges_e": {"La": 1.46, "Ag": -0.52, "Sn": -0.68}, "charges_of_unlike_sites_e": {"Ag1": -0.36, "Ag2": -0.6}, "mean_basin_volumes_Å3": {"La": 24.4, "Ag": 23.2, "Sn": 29.7}}, "structure": {"cell": {"a": 11.378, "b": 4.718, "c": 7.051, "beta": 110.22}, "sites": [["La", "4i", 0.3537, 0, 0.2516], ["Ag", "2a", 0, 0, 0], ["Ag", "4i", 0.0972, 0, 0.4233], ["Sn", "4i", 0.3535, 0, 0.7685]], "relaxed_in": "r²SCAN", "starting_structure": "a calculated one from the Alexandria database"}, "ground_state": {"method": "r²SCAN", "program": "our DFT code", "energy_above_hull_meV_per_atom": 110, "magnetic_order": "none"}, "run_times": {"this_property": ["Our DFT code, r²SCAN single point with Bader charges (7 atoms, 525 k-points): 17 s on 16 vCPUs (Intel Xeon)."]}}